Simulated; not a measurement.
{"formula": "Y2ScSb3", "space_group": "C2/m", "property": "Bader charges", "method": {"name": "r²SCAN+rVV10, with Bader's analysis of the density", "program": "our DFT code", "known_error": "In our tests on over 100 crystals, our DFT code's and VASP's mean charges of an element differed by 0.01 e in the median, and by about 0.3 e at most, in perchlorates, where our DFT code's match a calculation with all the electrons."}, "notes": ["A Bader charge is not an oxidation state: in a salt it's usually smaller, and in an alloy it also counts how the atoms share the space.", "Our own script averages the atoms' charges, and gives any maximum of the density on a bond between two like atoms of a non-metal or metalloid to those atoms.", "Electrons between the atoms, as in an electride, count as an atom's unless the density has a maximum there.", "The values leave out spin–orbit coupling."], "structure": {"cell": {"a": 7.445, "b": 12.893, "c": 7.449, "beta": 109.48}, "sites": [["Y", "2a", 0, 0, 0], ["Y", "2d", 0, 0.5, 0.5], ["Y", "4g", 0, 0.3364, 0], ["Sc", "4h", 0, 0.1677, 0.5], ["Sb", "4i", 0.2375, 0, 0.738], ["Sb", "8j", 0.2488, 0.1707, 0.2589]], "relaxed_in": "r²SCAN+rVV10", "starting_structure": "a calculated one from the Alexandria database"}, "values": {"mean_charges_e": {"Y": 1.72, "Sc": 1.61, "Sb": -1.68}, "mean_basin_volumes_Å3": {"Y": 16.7, "Sc": 12.6, "Sb": 40.9}}, "ground_state": {"method": "r²SCAN+rVV10", "program": "our DFT code", "energy_above_hull_meV_per_atom": 13, "magnetic_order": "none"}, "run_times": {"this_property": ["Our DFT code, r²SCAN+rVV10 single point with Bader charges (12 atoms, 256 k-points): 22 s on 16 vCPUs (AMD EPYC)."]}}